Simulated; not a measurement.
{"step": "CHCHCHCHCHC* → CHCCHCHCHC* + H*", "face": "Pt(111)", "about": "Part of a network of reactions for the thermal atomic layer deposition of Pt on itself. The slab was cut from the crystal at rev-vdW-DF2's lattice (a = 3.954 Å), and is 6.8 Å thick, with its lowest 50% of atoms held. In rev-vdW-DF2's tests of this slab with Cl, CO and an adatom, a finer k-mesh than the energies' moved an energy of adsorption by up to 0.02 eV (1.5%), a wider cell (where the site was the same) by 0.03 eV (1.7%), and more held layers by 0.04 eV (2.7%), where the percentages are of those energies' mean size.", "method": "Plane-wave PAW DFT in our DFT code. rev-vdW-DF2 made the structures and vibrations, from starts that learned potentials proposed, and r²SCAN+rVV10, optB88-vdW and RPBE are single points on those structures. optB88-vdW is close kin to rev-vdW-DF2, so their agreement shows little, and RPBE has no dispersion, so it binds large fragments too weakly. A star marks what is adsorbed. Each fragment is alone in its cell on a clean face, where a film that grows is crowded and rough. Energies are electronic, with no zero-point energy unless they say so. The slab is Pt76, with its lowest 38 atoms held, in a cell of 1.29 nm² by 25 Å, with a dipole correction. Its k-mesh is 2×2 shifted for structures and 3×3 shifted for energies, which are extrapolated from a Gaussian smearing of 0.2 eV. Each energy had a search for lower electronic states. rev-vdW-DF2's also tested for a magnet, and the other methods have spin only where it found one. Wavenumbers are with the slab held still, so by the reduced mass the stretch of a bond to one of its atoms is too low, by up to about half where that atom is much the lighter. Reactants and products are each at their lowest found, and apart, from runs that aren't among those timed here. Atoms count as bonded within 1.22 times the sum of their covalent radii plus 0.1 Å, and hollows of different stacking aren't told apart.", "search": "The learned potential PET-MAD began 18 scans and 40 guesses with the bonds half made, and refined the lowest, which it also tried at 24 other places. Another learned potential climbed from 32 copies of the lowest tops. DFT tried 4 of the lowest paths, and a lower one may exist. Moves between sites and conformers are taken to be faster than the step. One calculator jumped between all these structures, which is the likely cause of any warning on its trajectory's energy.", "known_errors": ["Against 15 barriers of small molecules on Ru, Rh, Ir and NiAl, derived from measurements (three are those of functionals that match molecular beams, one of them RPBE), the mean absolute error was 0.41 eV (46% of the mean size) in rev-vdW-DF2, 0.50 (55%) in r²SCAN+rVV10, 0.35 (39%) in optB88-vdW and 0.16 (18%) in RPBE. On average rev-vdW-DF2 put the 7 from the gas 0.56 eV (77%) too low, the 5 splittings on the surface 0.29 eV (31%) too low and the 3 recombinations 0.28 eV (22%) too high. In rev-vdW-DF2, 29 differences between them of over 0.2 eV (0.87 on average) were 58% off, and 86% had the right sign. So rev-vdW-DF2 missed our pass mark (0.2 eV and 25%, with differences under 50% off and 85% right in sign). RPBE met it. Trends between faces are barely tested. No measured case had a halogen, a precursor or a large ligand, or was on Mo or a silicide.", "A random 162 steps were searched again on PET-MAD alone, about three times as hard and from another seed. In rev-vdW-DF2 its top was over 0.1 eV lower (about 14% of a typical barrier) in 24, and that much higher in 11. Only 10 of the lower ones were converged saddles that lead to the products, and those were at most 0.5 eV lower.", "As a test of the program alone, VASP made r²SCAN+rVV10 single points on the same structures for 1099 steps of smaller fragments without spin. Its barriers differed from our DFT code's by a mean 0.004 eV (0.6% of their mean size), and by at most 0.03."], "outcome": "The top is a saddle that was converged on DFT's forces, with a negative curvature along its mode. DFT relaxations from its two sides gave the structures before and after it. Those could stop at 0.05 eV/Å, so either may be a shelf and no true minimum.", "top_above_the_reactants_eV": {"rev-vdW-DF2": 0.91, "r²SCAN+rVV10": 1.1, "optB88-vdW": 0.81, "RPBE": 0.62, "range": "0.48 eV, 56% of their mean size (0.29 eV without RPBE)"}, "reaction_energy_eV": {"rev-vdW-DF2": -0.12, "r²SCAN+rVV10": -0.04, "optB88-vdW": -0.2, "RPBE": -0.43, "range": "0.39 eV, 197% of their mean size (0.16 eV without RPBE)", "signs": "agree"}, "rates": {"about": "By transition-state theory, at kT/h over the highest in free energy of the top and the two sides, with no tunnelling, diffusion or count of equivalent paths. Where two fragments meet, a constant is per site, and is to be multiplied by both coverages. The adsorbate's atoms vibrate harmonically on a rigid slab, with imaginary modes and those under 50 cm⁻¹ raised to that, which understates the entropy of what is loosely bound.", "°C": [200, 300, 400], "forward": {"rev-vdW-DF2_zero_point_change_to_the_top_eV": -0.17, "rev-vdW-DF2_prefactor_over_the_top_at_300_°C_per_s": "5.4e+13", "log10_rate_constant_per_s": {"rev-vdW-DF2": [5.7, 7.2, 8.3], "r²SCAN+rVV10": [3.7, 5.5, 6.9], "optB88-vdW": [6.8, 8.1, 9.0], "RPBE": [8.9, 9.8, 10.5], "range": [5.2, 4.3, 3.6], "range_without_RPBE": [3.1, 2.6, 2.1]}}, "backward": {"rev-vdW-DF2_zero_point_change_to_the_top_eV": -0.04, "rev-vdW-DF2_prefactor_over_the_top_at_300_°C_per_s": "6.7e+12", "log10_rate_constant_per_s": {"rev-vdW-DF2": [2.2, 4.1, 5.4], "r²SCAN+rVV10": [1.1, 3.1, 4.6], "optB88-vdW": [2.4, 4.3, 5.6], "RPBE": [2.0, 3.9, 5.3], "range": [1.3, 1.2, 1.0], "range_without_RPBE": [1.3, 1.2, 1.0]}}}, "in_rev-vdW-DF2": {"apart": {"CHCHCHCHCHC*": "C to 3 Pt; C to 1 Pt (×4); C to 2 Pt", "CHCCHCHCHC*": "C to 3 Pt; C to 1 Pt; C to 2 Pt", "H*": "H to 3 Pt"}, "along_the_path": {"before": {"eV_against_the_top_on_the_structures_mesh": -0.78, "parting_C8–H9_Å": 1.1, "bonded": "C to 3 Pt; C to 1 Pt (×4); C to 2 Pt"}, "top": {"eV_against_the_top_on_the_structures_mesh": 0.0, "parting_C8–H9_Å": 1.34, "bonded": "C to 3 Pt; C to 1 Pt; H to 1 Pt; C to 2 Pt"}, "after": {"eV_against_the_top_on_the_structures_mesh": -0.97, "parting_C8–H9_Å": 3.2, "bonded": "C to 3 Pt; C to 1 Pt; H to 1 Pt; C to 2 Pt"}}, "at_the_top": {"bonds_to_the_slab_Å": {"C1–Pt(s)": [1.99, 2.02, 2.03], "C8–Pt(s)": [2.09], "H9–Pt(s)": [1.91], "C10–Pt(s)": [2.04, 2.1]}, "own_bonds_Å": {"C1–C2": 1.41, "C2–C4": 1.39, "C4–C6": 1.4, "C6–C8": 1.41, "C8–H9": 1.34, "C8–C10": 1.45}, "bader_charge_e": -0.11, "bader_charges_e": {"C1": -0.22, "C2": 0.0, "C4": 0.02, "C6": 0.01, "C8": -0.14, "C10": -0.12}, "work_function_eV": {"clean": 5.95, "with_it": 4.93}, "d_band_centre_of_the_bonded_atoms_when_clean_eV": -2.18, "largest_move_of_a_slab_atom_Å": 0.25, "wavenumbers_cm-1": "770i 97 168 204 302 322 381 414 432 518 551 565 634 700 731 786 807 861 939 978 1015 1077 1096 1170 1193 1256 1361 1460 1489 2981 3043 3056 3089", "structure_Å": "C1 0.00 0.00 1.23; C2 -0.05 0.21 2.62; H3 0.35 1.17 2.97; C4 -0.51 -0.70 3.57; H5 -0.40 -0.44 4.62; C6 -1.10 -1.93 3.26; H7 -1.32 -2.62 4.09; C8 -1.48 -2.34 1.97; H9 -2.41 -1.48 1.53; C10 -1.86 -3.69 1.60; H11 -2.07 -4.42 2.39; Pt(s) 1.64 0.06 0.10; Pt(s) -0.65 -1.62 0.19; Pt(s) -1.15 1.21 0.09; Pt(s) -3.35 -0.64 0.09; Pt(s) -3.14 -3.48 0.03; Pt(s) -0.51 -4.42 0.17"}}, "run_times": ["a search for a fragment's poses with the learned potential PET-MAD (87 atoms): 865 s on 16 vCPUs (Intel Xeon).", "a search for a step's saddles with the learned potential PET-MAD (87 atoms): 732 s on 16 vCPUs (AMD EPYC).", "rev-vdW-DF2 search for a saddle and its ends in our DFT code, with the learned potential PET-MAD choosing the steps, 2 runs (87 atoms): 739 to 1,366 s each on 16 vCPUs (AMD EPYC, Intel Xeon).", "rev-vdW-DF2 relaxation of a slab in our DFT code (76 atoms): 85 s on 16 vCPUs (Intel Xeon).", "rev-vdW-DF2 single point on a slab in our DFT code, with a search for lower electronic states, 3 runs (76 to 87 atoms): 26 to 926 s each on 16 vCPUs (AMD EPYC, Intel Xeon).", "r²SCAN+rVV10 single point on a slab in our DFT code, with a search for lower electronic states, 2 runs (76 to 87 atoms): 201 to 308 s each on 16 vCPUs (AMD EPYC).", "optB88-vdW single point on a slab in our DFT code, with a search for lower electronic states, 2 runs (76 to 87 atoms): 78 to 106 s each on 16 vCPUs (AMD EPYC, Intel Xeon).", "RPBE single point on a slab in our DFT code, with a search for lower electronic states, 2 runs (76 to 87 atoms): 88 to 95 s each on 16 vCPUs (AMD EPYC, Intel Xeon).", "searches for saddles and their ends with a learned potential, and not DFT (87 atoms): 41 s on one shared H100.", "rev-vdW-DF2 force constants of an adsorbate by finite differences in our DFT code, 2 runs (87 atoms): 896 to 1,414 s each on 16 vCPUs (Intel Xeon)."]}